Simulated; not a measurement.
{"formula": "MgZn2S3", "space_group": "Imm2", "property": "surface energy and band edges", "of": {"face": "(1 0 0)", "termination": "MgZn2S3, with MgZn2S3 at 1.93 Å beneath it as cut"}, "method": {"name": "r²SCAN on a slab, with HSE06 for the band edges that are marked so", "program": "dft", "known_error": "In our tests on ten faces, ionisation energies were on average 0.4 eV off in HSE06 and 0.8 in r²SCAN, and up to 1.1 and 1.7 too low (MgO), and seven faces' affinities 0.3 and 0.4 eV off on average, and up to 0.9 and 1.2; the surface energy is untested."}, "notes": ["The cut breaks 6.3 Zn–S (2.35 Å) and 3.1 Mg–S (2.43 Å) bonds per nm², for the two new faces together.", "The slab is bare and stoichiometric. A learned potential (PET-OMat) chose its cut and starting positions, from which r²SCAN relaxed it, with its middle held. A reconstruction may have been missed.", "The remaining notes are on the crystal's structure and ground state.", "The gap in r²SCAN is typically 20 to 30% too narrow, by our tests."], "values": {"surface_energy_J_per_m2": 0.58, "ionisation_energy_eV": 6.44, "electron_affinity_eV": 3.34, "ionisation_energy_hse06_eV": 6.88, "electron_affinity_hse06_eV": 3.18, "gap_at_face_eV": 3.1, "tensile_surface_stress_averaged_over_directions_N_per_m": 0.2, "outer_atoms_move_out_from_slab_middle_A": {"Mg": -0.29, "S": 0.11, "Zn": -0.46}}, "structure": {"cell": {"a": 3.869, "b": 11.63, "c": 5.489}, "sites": [["Mg", "2a", 0, 0, 0], ["Zn", "4d", 0, 0.3315, 0.001], ["S", "2b", 0, 0.5, 0.2335], ["S", "4d", 0, 0.1716, 0.2585]], "relaxed_in": "r²SCAN", "starting_structure": "a calculated one from the Alexandria database", "slab": {"atoms": 54, "thickness_A": 17.4, "surface_cell": {"a": 5.49, "b": 11.63, "gamma": 90.0}}}, "ground_state": {"method": "r²SCAN", "program": "dft", "energy_above_hull_meV_per_atom": 21, "magnetic_order": "none"}, "run_times": {"this_property": ["The learned potential PET-OMat, first guess at the structure, which DFT may not use (6 atoms): 12 s on 4 vCPUs (AMD EPYC).", "The learned potential PET-OMat, screening and relaxations of candidate slabs, 3 runs (at most 128 atoms): from 23 s (1 face) to 2.4 min (14 faces) on 16 vCPUs (Intel Xeon), summing to 3.2 min.", "r²SCAN relaxation in a fixed cell (18 atoms, 15 k-points, cell with vacuum, 3 steps): 26 s on 4 vCPUs (AMD EPYC).", "r²SCAN relaxation in a fixed cell, 5 runs (cell with vacuum): from 17 s (24 atoms, 15 k-points, 4 steps) to 36 s (54 atoms, 6 k-points, 5 steps) on 16 vCPUs (AMD EPYC), summing to 2.4 min.", "r²SCAN single point, 9 runs: from 9 s (6 atoms, 104 k-points) to 62 s (36 atoms, 8 k-points, cell with vacuum) on 4 vCPUs (AMD EPYC), summing to 4.6 min.", "r²SCAN single point, 4 runs (cell with vacuum): from 23 s (36 atoms, 9 k-points) to 32 s (54 atoms, 9 k-points) on 16 vCPUs (AMD EPYC), summing to 1.9 min.", "r²SCAN single point with band energies, 3 runs (cell with vacuum): from 27 s (24 atoms, 24 k-points, bands at 33 k-points) to 85 s (54 atoms, 9 k-points, bands at 17 k-points) on 16 vCPUs (AMD EPYC), summing to 3.0 min.", "r²SCAN single point with band energies, 2 runs (6 atoms, bands at 1 k-point): 6 s (48 k-points) and 8 s (72 k-points) on 4 vCPUs (AMD EPYC).", "HSE06 single point (6 atoms, 48 k-points): 8 s on 16 vCPUs (AMD EPYC).", "HSE06 single point, 3 runs (cell with vacuum): from 1.8 min (18 atoms, 12 k-points) to 13 min (36 atoms, 6 k-points) on 16 vCPUs (AMD EPYC), summing to 20 min.", "Together these used 8.6 vCPU-hours.", "These runs were for 3 cuts of its faces together."]}}